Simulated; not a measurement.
{"formula": "TiF3", "space_group": "R-3c", "property": "formation and cohesive energy", "units": {"formation energy": "eV per atom", "cohesive energy": "eV per atom"}, "notes": ["The measured volume is a single paper's, mostly at room temperature, and other papers' can differ from it by 1 or 2%.", "These energies are for 0 K, without zero-point motion, and without spin–orbit coupling unless their method names it.", "The starting structure is a measured one from the Crystallography Open Database, with 8 atoms in the primitive cell.", "The ground states with a U are in r²SCAN+U (U = 1.4 eV on Ti).", "Each ground state has the lowest of a few collinear magnetic orders, which needn't be the real crystal's.", "A method without structure_from relaxed the crystal itself. Its time sums all of its runs on this crystal, with any search of magnetic orders. A method with structure_from starts from that ground state, whose runs its time leaves out, and so does one with relaxed_again_from, which then relaxes the crystal by its own method. Runs on elements and free atoms, which many crystals share, are mostly left out too. Machines differ, so like runs' times can differ severalfold. K-points are counted before symmetry."], "notes_on_several_methods": [{"methods": ["LDA", "BLYP", "PBE", "PBEsol", "revPBE", "RPBE", "BEEF-vdW", "optB86b-vdW", "optB88-vdW", "PBE+D3", "rev-vdW-DF2", "revPBE+D3", "rVV10", "vdW-DF-cx", "vdW-DF2", "vdW-DF3-opt2", "revTPSS", "r²SCAN in ABINIT 10.8.3", "SCAN"], "note": "The ground state's runs didn't search the filling of the open d or f shell, so a state of lower energy, perhaps with a gap, may have been missed."}], "calculated": {"learned potentials": [{"method": "MACE-MPA-0 (a learned potential that was trained on PBE), at its own relaxed structure and not DFT's", "program": "UPET 0.3.1; MACE 0.3.16; ASE 3.30", "qualified_as": {"formation energy": "in space group Pm-3m"}, "values": {"formation energy": -3.317}, "vCPU_hours": 0.57, "longest_run": "The learned potentials MACE-MPA-0, PET-MAD, PET-OMat and PET-OMATPES, relaxation in each (60 atoms): 1.7 min on 4 vCPUs (AMD EPYC)", "time_is_shared_with": ["PET-OMATPES", "PET-OMat"]}, {"method": "PET-OMat (a learned potential that was trained on PBE), at its own relaxed structure and not DFT's", "program": "UPET 0.3.1; MACE 0.3.16; ASE 3.30", "qualified_as": {"formation energy": "in space group Pm-3m"}, "values": {"formation energy": -3.328}, "vCPU_hours": 0.57, "longest_run": "The learned potentials MACE-MPA-0, PET-MAD, PET-OMat and PET-OMATPES, relaxation in each (60 atoms): 1.7 min on 4 vCPUs (AMD EPYC)", "time_is_shared_with": ["PET-OMATPES", "MACE-MPA-0"]}, {"method": "PET-OMATPES (a learned potential that was trained on r²SCAN), at its own relaxed structure and not DFT's", "program": "UPET 0.3.1; MACE 0.3.16; ASE 3.30", "qualified_as": {"formation energy": "in space group Pm-3m"}, "values": {"formation energy": -3.619}, "vCPU_hours": 0.57, "longest_run": "The learned potentials MACE-MPA-0, PET-MAD, PET-OMat and PET-OMATPES, relaxation in each (60 atoms): 1.7 min on 4 vCPUs (AMD EPYC)", "time_is_shared_with": ["PET-OMat", "MACE-MPA-0"]}], "the local density approximation": [{"method": "LDA", "program": "our DFT code", "notes": ["Its PAW files were made for PBE, and in tests two programs' LDA formation energies typically differed by 0.01 eV per atom, and by 0.02 in oxides."], "values": {"formation energy": -3.545}, "volume_above_measured_percent": -2.1, "magnetic_order": "antiferromagnetic, undecided", "vCPU_hours": 0.84, "longest_run": "Our DFT code, LDA relaxation (16 atoms, 196 k-points, spin-polarised, 7 steps): 41 s on 16 vCPUs (AMD EPYC)"}], "GGAs": [{"method": "BLYP", "program": "our DFT code", "values": {"formation energy": -3.505}, "volume_above_measured_percent": 7.9, "magnetic_order": "ferromagnetic", "vCPU_hours": 1.0, "longest_run": "Our DFT code, BLYP relaxation (32 atoms, 256 k-points, spin-polarised, 4 steps): 59 s on 16 vCPUs (AMD EPYC)"}, {"method": "PBE", "program": "VASP 6.6.1", "values": {"formation energy": -3.348}, "volume_above_measured_percent": 5.6, "magnetic_order": "ferromagnetic"}, {"method": "PBE", "program": "our DFT code", "values": {"formation energy": -3.343}, "volume_above_measured_percent": 5.6, "magnetic_order": "ferromagnetic", "vCPU_hours": 0.86, "longest_run": "Our DFT code, PBE relaxation (32 atoms, 105 k-points, spin-polarised, 7 steps): 28 s on 16 vCPUs (AMD EPYC)"}, {"method": "PBEsol", "program": "our DFT code", "values": {"formation energy": -3.344}, "volume_above_measured_percent": 2.0, "magnetic_order": "ferromagnetic", "vCPU_hours": 0.59, "longest_run": "Our DFT code, PBEsol relaxation (32 atoms, 256 k-points, spin-polarised, 3 steps): 34 s on 16 vCPUs (AMD EPYC)"}, {"method": "PBEsol", "program": "VASP 6.6.1", "values": {"formation energy": -3.349}, "volume_above_measured_percent": 1.9, "magnetic_order": "ferromagnetic"}, {"method": "revPBE", "program": "our DFT code", "values": {"formation energy": -3.242}, "volume_above_measured_percent": 8.3, "magnetic_order": "ferromagnetic", "vCPU_hours": 0.66, "longest_run": "Our DFT code, revPBE single point (8 atoms, 98 k-points, spin-polarised, light settings): 62 s on 4 vCPUs (AMD EPYC)"}, {"method": "RPBE", "program": "our DFT code", "values": {"formation energy": -3.254}, "volume_above_measured_percent": 9.1, "magnetic_order": "ferromagnetic", "vCPU_hours": 1.1, "longest_run": "Our DFT code, RPBE single point (8 atoms, 98 k-points, spin-polarised, light settings): 62 s on 4 vCPUs (AMD EPYC)"}], "GGAs with dispersion forces": [{"method": "BEEF-vdW", "program": "VASP 6.6.1", "values": {"formation energy": -3.453}, "volume_above_measured_percent": 7.4, "magnetic_order": "ferromagnetic"}, {"method": "optB86b-vdW", "program": "VASP 6.6.1", "values": {"formation energy": -3.442}, "volume_above_measured_percent": -0.1, "magnetic_order": "ferromagnetic"}, {"method": "optB88-vdW", "program": "VASP 6.6.1", "values": {"formation energy": -3.526}, "volume_above_measured_percent": -1.7, "magnetic_order": "ferromagnetic"}, {"method": "PBE+D3", "program": "our DFT code", "values": {"formation energy": -3.288}, "volume_above_measured_percent": 4.4, "magnetic_order": "ferromagnetic", "vCPU_hours": 1.5, "longest_run": "Our DFT code, PBE+D3 relaxation (16 atoms, 150 k-points, spin-polarised, 16 steps): 72 s on 16 vCPUs (AMD EPYC)"}, {"method": "rev-vdW-DF2", "program": "VASP 6.6.1", "values": {"formation energy": -3.435}, "volume_above_measured_percent": 4.0, "magnetic_order": "ferromagnetic"}, {"method": "revPBE+D3", "program": "our DFT code", "values": {"formation energy": -3.143}, "volume_above_measured_percent": -0.1, "magnetic_order": "ferromagnetic", "vCPU_hours": 0.88, "longest_run": "Our DFT code, revPBE+D3 single point (32 atoms, 256 k-points, spin-polarised): 48 s on 16 vCPUs (Intel Xeon)"}, {"method": "rVV10", "program": "VASP 6.6.1", "values": {"formation energy": -3.468}, "volume_above_measured_percent": 4.6, "magnetic_order": "ferromagnetic"}, {"method": "vdW-DF-cx", "program": "VASP 6.6.1", "values": {"formation energy": -3.379}, "volume_above_measured_percent": 3.1, "magnetic_order": "ferromagnetic"}, {"method": "vdW-DF2", "program": "VASP 6.6.1", "values": {"formation energy": -3.637}, "volume_above_measured_percent": 9.0, "magnetic_order": "ferromagnetic"}, {"method": "vdW-DF3-opt2", "program": "VASP 6.6.1", "values": {"formation energy": -3.462}, "volume_above_measured_percent": 3.3, "magnetic_order": "ferromagnetic"}, {"method": "BEEF-vdW, with its ensemble's spread", "program": "VASP 6.6.1", "relaxed_again_from": "r²SCAN+U", "magnetic_order_of_its_ground_state": "ferromagnetic", "uncertainty_of_the_calculation": {"formation energy": 0.25}, "values": {"formation energy": -3.451}, "notes_on_the_results": {"notes": ["Its relaxed structure has space group C2/c."]}}], "meta-GGAs": [{"method": "LAK", "program": "VASP 6.6.1", "notes": ["Its formation energy is from ω-Ti (space group P6/mmm, ferrimagnetic in LAK, unlike the real metal; LAK puts this form 16 meV per atom lower than hcp Ti) and F₂ molecules."], "values": {"formation energy": -3.779}, "volume_above_measured_percent": -5.8, "magnetic_order": "ferromagnetic, undecided"}, {"method": "MS2", "program": "VASP 6.6.1", "values": {"formation energy": -3.4}, "volume_above_measured_percent": 3.3, "magnetic_order": "ferromagnetic", "notes_on_the_results": {"notes": ["Its relaxed structure has space group C2/c."]}}, {"method": "OFR2", "program": "VASP 6.6.1", "notes": ["In our tests this functional took one or more elements, which it isn't run on, to energies that seem too low by over 0.1 eV per atom. A compound could do the same."], "values": {"formation energy": -3.354}, "volume_above_measured_percent": -7.7, "magnetic_order": "antiferromagnetic"}, {"method": "revTPSS", "program": "VASP 6.6.1", "notes": ["In our tests this functional took one or more elements, which it isn't run on, to energies that seem too low by over 0.1 eV per atom. A compound could do the same."], "values": {"formation energy": -3.295}, "volume_above_measured_percent": 4.3, "magnetic_order": "ferromagnetic"}, {"method": "r²SCAN", "program": "our DFT code", "notes": ["Its formation energy is from ω-Ti (space group P6/mmm, lower in r²SCAN than its usual form) and F₂ molecules."], "values": {"formation energy": -3.65, "cohesive energy": 5.48}, "volume_above_measured_percent": -1.9, "magnetic_order": "ferromagnetic", "vCPU_hours": 2.4, "longest_run": "Our DFT code, r²SCAN relaxation (32 atoms, 54 k-points, spin-polarised, 13 steps): 2.4 min on 16 vCPUs (Intel Xeon)"}, {"method": "r²SCAN", "program": "VASP 6.6.1", "notes": ["Its formation energy is from ω-Ti (space group P6/mmm, lower in r²SCAN than its usual form) and F₂ molecules."], "values": {"formation energy": -3.669, "cohesive energy": 5.46}, "volume_above_measured_percent": -1.0, "magnetic_order": "ferromagnetic"}, {"method": "r²SCAN+D3", "program": "our DFT code", "values": {"formation energy": -3.633}, "volume_above_measured_percent": -9.3, "magnetic_order": "ferromagnetic", "vCPU_hours": 6.0, "longest_run": "Our DFT code, r²SCAN+D3 relaxation (8 atoms, 7×7×7 k-mesh, spin-polarised, 19 steps): 6.8 min on 16 vCPUs (Intel Xeon)"}, {"method": "r²SCAN+D4", "program": "our DFT code", "values": {"formation energy": -3.671}, "volume_above_measured_percent": -3.9, "magnetic_order": "ferromagnetic", "vCPU_hours": 3.0, "longest_run": "Our DFT code, r²SCAN+D4 relaxation (8 atoms, 7×7×7 k-mesh, spin-polarised, 12 steps): 4.1 min on 16 vCPUs (Intel Xeon)"}, {"method": "r²SCAN+rVV10", "program": "our DFT code", "notes": ["Its formation energy is from ω-Ti (space group P6/mmm, lower in r²SCAN+rVV10 than its usual form) and F₂ molecules."], "values": {"formation energy": -3.67, "cohesive energy": 5.56}, "volume_above_measured_percent": -10.7, "magnetic_order": "ferromagnetic", "vCPU_hours": 6.9, "longest_run": "Our DFT code, r²SCAN+rVV10 relaxation (8 atoms, 7×7×7 k-mesh, spin-polarised, 20 steps): 6.8 min on 16 vCPUs (AMD EPYC)"}, {"method": "r²SCAN-L", "program": "VASP 6.6.1", "notes": ["In our tests this functional took one or more elements, which it isn't run on, to energies that seem too low by over 0.1 eV per atom. A compound could do the same."], "values": {"formation energy": -3.484}, "volume_above_measured_percent": -3.0, "magnetic_order": "antiferromagnetic"}, {"method": "SCAN", "program": "VASP 6.6.1", "notes": ["Its formation energy is from ω-Ti (space group P6/mmm, ferrimagnetic in SCAN, unlike the real metal; SCAN puts this form 27 meV per atom lower than hcp Ti) and F₂ molecules."], "values": {"formation energy": -3.659}, "volume_above_measured_percent": 2.3, "magnetic_order": "ferromagnetic"}], "functionals with a Hubbard U": [{"method": "r²SCAN+U", "program": "our DFT code", "is_fitted_to_such_measurements": true, "notes": ["The reference energies of O₂, F₂, Cl₂ and each metal with a U, and most values of U, were fitted to measured formation enthalpies, which may have included this crystal's."], "values": {"formation energy": -3.683}, "volume_above_measured_percent": -4.9, "magnetic_order": "ferromagnetic", "vCPU_hours": 1.7, "longest_run": "Our DFT code, r²SCAN+U relaxation (8 atoms, 108 k-points, spin-polarised, 24 steps): 84 s on 4 vCPUs (AMD EPYC)", "notes_on_the_results": {"notes": ["Its relaxed structure has space group C2/c."]}}], "hybrid functionals": [{"method": "B3LYP", "program": "our DFT code", "values": {}, "volume_above_measured_percent": 7.2, "magnetic_order": "ferromagnetic, undecided", "vCPU_hours": 6.3, "longest_run": "Our DFT code, B3LYP single point (16 atoms, 32 k-points, spin-polarised): 4.7 min on 16 vCPUs (AMD EPYC)"}, {"method": "HSE06", "program": "our DFT code", "values": {"formation energy": -3.662}, "volume_above_measured_percent": 5.3, "magnetic_order": "ferromagnetic, undecided", "vCPU_hours": 6.9, "longest_run": "Our DFT code, HSE06 relaxation (16 atoms, 32 k-points, spin-polarised, 12 steps): 5.5 min on 16 vCPUs (Intel Xeon)", "notes_on_the_results": {"notes": ["Its formation energy is from ω-Ti (space group P6/mmm, ferrimagnetic in the lowest state that our search found in HSE06, unlike the real metal; HSE06 puts this form 38 meV per atom lower than hcp Ti) and F₂ molecules."]}}, {"method": "HSE06+D3", "program": "our DFT code", "values": {"formation energy": -3.573}, "volume_above_measured_percent": -6.7, "magnetic_order": "ferromagnetic, undecided", "vCPU_hours": 8.9, "longest_run": "Our DFT code, r²SCAN+rVV10 relaxation (8 atoms, 7×7×7 k-mesh, spin-polarised, 20 steps): 6.8 min on 16 vCPUs (AMD EPYC)", "notes_on_the_results": {"notes": ["Its formation energy is from ω-Ti (space group P6/mmm, ferrimagnetic in the lowest state that our search found in HSE06+D3, unlike the real metal; HSE06+D3 puts this form 37 meV per atom lower than hcp Ti) and F₂ molecules."]}}, {"method": "HSEsol", "program": "our DFT code", "values": {"formation energy": -3.661}, "volume_above_measured_percent": 2.3, "magnetic_order": "ferromagnetic, undecided", "vCPU_hours": 29, "longest_run": "Our DFT code, HSEsol relaxation (16 atoms, 32 k-points, spin-polarised, 13 steps): 59 min on 16 vCPUs (AMD EPYC)", "notes_on_the_results": {"notes": ["Its formation energy is from ω-Ti (space group P6/mmm, ferrimagnetic in the lowest state that our search found in HSEsol, unlike the real metal; HSEsol puts this form 27 meV per atom lower than hcp Ti) and F₂ molecules."]}}, {"method": "PBE0", "program": "our DFT code", "values": {}, "volume_above_measured_percent": 5.1, "magnetic_order": "ferromagnetic, undecided", "vCPU_hours": 6.9, "longest_run": "Our DFT code, PBE0 single point (16 atoms, 32 k-points, spin-polarised): 7.0 min on 16 vCPUs (Intel Xeon)"}, {"method": "r²SCAN0", "program": "our DFT code", "values": {}, "volume_above_measured_percent": -1.9, "magnetic_order": "ferromagnetic, undecided", "vCPU_hours": 5.9, "longest_run": "Our DFT code, r²SCAN0 single point (16 atoms, 32 k-points, spin-polarised): 4.1 min on 16 vCPUs (AMD EPYC)"}, {"method": "r²SCANh", "program": "our DFT code", "values": {}, "volume_above_measured_percent": -2.0, "magnetic_order": "ferromagnetic", "vCPU_hours": 6.6, "longest_run": "Our DFT code, r²SCANh single point (16 atoms, 32 k-points, spin-polarised): 9.4 min on 16 vCPUs (Intel Xeon)"}]}, "without_a_value": [{"methods": ["AM05 in VASP"], "why": "It gave no result. The electrons did not reach self-consistency."}, {"methods": ["AFQMC on cohesion"], "why": "Our set-up doesn't run it: As it's set up here, AFQMC walks closed shells at one k-point, so it takes only an insulator without moments, and this crystal isn't one."}, {"methods": ["diffusion Monte Carlo on cohesion"], "why": "Our set-up doesn't run it: As it's set up here, diffusion Monte Carlo takes only an insulator without moments, and this crystal isn't one."}, {"methods": ["the RPA on formation and cohesion"], "why": "It gave no result. r²SCAN's electrons, on which the RPA rests, did not reach self-consistency."}], "notes_on_the_results": {"notes_on_several_methods": [{"methods": ["LDA", "BLYP", "PBE", "PBEsol", "revPBE", "RPBE", "BEEF-vdW", "PBE+D3", "revTPSS", "r²SCAN in ABINIT 10.8.3", "B3LYP"], "note": "Its relaxed structure has space group Pm-3m."}, {"methods": ["rev-vdW-DF2", "vdW-DF2", "vdW-DF3-opt2", "SCAN", "HSE06"], "note": "Its relaxed structure has space group Pm-3m, to within 0.1 Å."}]}}